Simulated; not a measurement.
{"formula": "MnIr3", "space_group": "Pm-3m", "property": "a calculation that gave no result", "of": {"calculation": "magnetocrystalline anisotropy", "settings": {"functional": "r2SCAN", "self-consistent": false}}, "method": {"name": "magnetocrystalline anisotropy, for the crystal as relaxed in r²SCAN", "program": "dft"}, "notes": ["The remaining notes are on the crystal's structure and ground state.", "r²SCAN can give a metal moments that are too large, or that the real one lacks, and can choose the wrong order."], "caution": "The crystal's structure or ground state is in some doubt; see the notes after the results.", "structure": {"cell": {"a": 3.819}, "sites": [["Mn", "1a", 0, 0, 0], ["Ir", "3c", 0, 0.5, 0.5]], "relaxed_in": "r²SCAN", "starting_structure": "a calculated one from the Open Quantum Materials Database"}, "ground_state": {"method": "r²SCAN", "program": "dft", "energy_above_hull_meV_per_atom": 29, "magnetic_order": "antiferromagnetic"}, "notes_on_the_results": {"notes": ["The anisotropy is not settled, since the finest k-mesh gives K = 1.14 MJ/m³, but only to within about 1.17. Spin–orbit coupling is added to the collinear state by second variation. In r²SCAN the spin moments within atomic spheres are Mn ±3.41 μB. The finest k-mesh has 11,664 points, with 72 empty bands and a smearing of 0.1 eV.", "The remaining notes are on the crystal's structure and ground state.", "Another structure of this formula, one built by analogy with a form of FeIr₃, in space group I4/mmm, lies 13 meV per atom below the crystal.", "In its magnetic order, a distortion strains the crystal by up to 0.6%, which is averaged out in the structure that is given."]}, "run_times": {"this_calculation": ["r²SCAN single point with force-theorem magnetic anisotropy (8 atoms, 432 k-points, spin-polarised): 54 s on 4 vCPUs (AMD EPYC).", "r²SCAN single point with force-theorem magnetic anisotropy, 2 runs (8 atoms, 432 k-points, spin-polarised): 54 s (3,456-point k-mesh for the non-self-consistent bands) and 2.8 min (11,664-point k-mesh for the non-self-consistent bands) on 16 vCPUs (AMD EPYC).", "pymatgen, Ewald sums of magnetic dipoles: 2 s on 4 vCPUs (AMD EPYC).", "Together these used 63 vCPU-minutes."]}}